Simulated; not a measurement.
{"formula": "RbF", "space_group": "Fm-3m", "property": "an insulator's quasiparticle gap, as photoemission measures it", "method": {"name": "a repeat of G₀W₀, starting from the crystal as relaxed in r²SCAN", "program": "VASP 6.6.1", "settings": {"start": "r²SCAN"}, "as_run": ["G₀W₀ was repeated only on a coarser k-mesh and with the smaller bases, with no estimate of the repeat's own error. The corrections for finer meshes and for the largest basis are our DFT code's in both results, and are unchecked."], "by_quantity": ["band gap, least direct gap: G₀W₀ from r²SCAN"], "the_first_calculation_in_general": "One step of many-body perturbation theory corrects a starting functional's band edges for screened exchange and correlation. Excitons, phonons and spin–orbit coupling, which usually lower absorption edges, are left out. Started from r²SCAN it averaged 0.1 eV above 24 simple solids' measured gaps, and started from HSE06 0.3, scattering by 0.2. From r²SCAN, shallow filled d levels left gaps too narrow, by 1.4 eV in CuCl and 0.5 in ZnO, probably partly because our basis is incomplete. Our DFT code calculates the quasiparticle levels. Our own scripts extrapolate them in plane waves and k-points, interpolate the corrections onto the crystal's denser bands, and for heavy atoms may estimate spin–orbit coupling from its effect in r²SCAN."}, "notes": ["VASP repeated G₀W₀ from r²SCAN on the ground state's structure, with its own PAW files, on 64 k-points. VASP also repeated the runs that extrapolate the basis, up to a cutoff of 400 eV in the screening, on a coarse mesh. The corrections for finer meshes and higher cutoffs are our DFT code's."], "caution": "Some of these results are doubtful; see the notes after them.", "values": {"band_gap_by_G₀W₀_from_r²SCAN_in_eV": 9.71, "least_direct_gap_by_G₀W₀_from_r²SCAN_in_eV": 9.79, "excess_of_the_least_direct_gap_over_the_band_gap_by_G₀W₀_from_r²SCAN_in_eV": 0.08}, "structure": {"cell": {"a": 5.636}, "sites": [["Rb", "4a", 0, 0, 0], ["F", "4b", 0.5, 0.5, 0.5]], "relaxed_in": "r²SCAN", "starting_structure": "a measured one from the Crystallography Open Database"}, "notes_on_the_results": {"notes": ["Band gap by G₀W₀: 9.71 eV with VASP's runs in place of those of our DFT code, against 9.87 from our DFT code alone. The least direct gap is 9.79 eV, against 9.97.", "G₀W₀ was repeated only on a coarser k-mesh and with the smaller bases, with no estimate of the repeat's own error. The corrections for finer meshes and for the largest basis are our DFT code's in both results, and are unchecked."]}, "run_times": {"this_calculation": ["VASP, G₀W₀@r²SCAN quasiparticle energies with their ground state, 4 runs (2 atoms): from 20 s (2×2×2 k-mesh, 112 bands, 100 eV screening cutoff) to 96 s (2×2×2 k-mesh, 816 bands, 400 eV screening cutoff) on 16 vCPUs (AMD EPYC), summing to 3.4 min."]}}